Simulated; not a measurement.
{"formula": "Pd2AgSn", "space_group": "Fm-3m", "property": "Mössbauer parameters", "of": {"nucleus": "119Sn"}, "method": {"name": "r²SCAN", "program": "dft", "known_error": "In our tests its isomer shifts missed 27 measured ones by 0.12 mm/s on average, and its splittings were typically a quarter off, and too large for tin(II)."}, "notes": ["The parameters are for atoms at rest. Velocities are for the γ ray of 23.87 keV.", "The isomer shift is against CaSnO₃ or SnO₂, from the density at the nucleus by a straight line that is fitted to the measured shifts of 27 sites. How well it ranks similar crystals hasn't been tested.", "The values leave out spin–orbit coupling."], "structure": {"cell": {"a": 6.442}, "sites": [["Pd", "8c", 0.25, 0.25, 0.25], ["Ag", "4a", 0, 0, 0], ["Sn", "4b", 0.5, 0.5, 0.5]], "relaxed_in": "r²SCAN", "starting_structure": "a calculated one from the Alexandria database"}, "values": {"sites": {"Sn": {"isomer_shift_mm_per_s": 1.52, "quadrupole_splitting_mm_per_s": 0}}}, "ground_state": {"method": "r²SCAN", "program": "dft", "energy_above_hull_meV_per_atom": 18, "magnetic_order": "none"}, "notes_on_the_results": {"notes": ["By Löwdin's projections, Sn's valence shell holds 1.40 s and 2.88 p electrons. These counts move charge from anions to cations, so they compare only between sites with like neighbours, and to about 0.03 electron. In a few test crystals an s electron was worth about +3.6 mm/s of shift, and a p electron −0.4."]}, "run_times": {"this_property": ["r²SCAN single point with electric field gradients, 2 runs (4 atoms): 13 s (18×18×18 k-mesh) and 23 s (25×25×25 k-mesh) on 4 vCPUs (AMD EPYC).", "r²SCAN single point (4 atoms, 15×15×15 k-mesh): 11 s on 4 vCPUs (AMD EPYC).", "Together these used 3.1 vCPU-minutes."]}}